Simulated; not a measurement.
{"formula": "TlNp2Br8", "space_group": "P-1", "property": "relaxed structure and formation energy", "method": {"name": "r²SCAN+U (U = 1 eV on Np)", "program": "dft", "known_error": "On 18 oxides and halides of Np and Pu in our tests, each left out of the fit of its elements' energies, it missed measured formation enthalpies by 0.04 eV per atom on average, but, partly against estimated enthalpies, it put some halides 0.05 to 0.27 too low. Its competing phases and elements may have used any of our builds. Put on one zero, their energies agreed within 0.13 meV per atom in nine of ten, but about one magnetic run in fifty ended in another state."}, "notes": ["A learned potential took the relaxation's first steps, and DFT finished it. No distortion of lower symmetry was looked for, except any that an order of spins or orbitals brings, so the crystal may be unstable against one.", "The values with spin–orbit coupling rest on a further run, with no atom moved and the spins started along c. All the others leave it out.", "The hull is built from a list of measured and predicted phases of these elements, in the same method. Most of those were relaxed by a learned potential and then loosely by DFT, which in a few left the potential's cell as it was.", "The energies of the metals with a U, and of O₂, F₂ and Cl₂, each have a shift that is fitted to measured formation enthalpies.", "In our tests on halides, partly against estimated enthalpies, the method favoured trivalent Np too much, by up to 0.25 eV per atom, which bears on the energy above the hull.", "A label such as Br1 counts that element's sites, in the structure's order.", "The formation energy is relative to hcp Tl, Np's fitted energy and solid Br₂.", "Our list of phases has no other structure of this formula, so none was compared.", "The moments on neptunium are the spins alone, without the orbital moment, which opposes the spin and is usually as large or larger. The real moments on neptunium, and their order, may be quite different, or they may vanish.", "Neptunium has no stable isotope, so this crystal is radioactive.", "The formation energy isn't corrected for spin–orbit coupling.", "r²SCAN+U can choose the wrong magnetic order, or give one to a crystal that really has none."], "caution": "Some of these results are doubtful; see the notes after them.", "structure": {"cell": {"a": 5.908, "b": 7.519, "c": 8.374, "alpha": 111.27, "beta": 93.97, "gamma": 96.46}, "sites": [["Tl", "1a", 0, 0, 0], ["Np", "2i", 0.4797, 0.6709, 0.3129], ["Br", "2i", 0.0152, 0.6968, 0.2152], ["Br", "2i", 0.2228, 0.3759, 0.4166], ["Br", "2i", 0.3401, 0.9337, 0.6391], ["Br", "2i", 0.4775, 0.7044, 0.9544]], "relaxed_in": "r²SCAN+U (U = 1 eV on Np)", "before_relaxation": {"source": "a calculated one from the Alexandria database", "space_group": "C2/m", "cell": {"a": 9.028, "b": 13.359, "c": 5.791, "beta": 100.59}, "sites": [["Tl", "2a", 0, 0, 0], ["Np", "4h", 0, 0.3199, 0.5], ["Br", "4g", 0, 0.2585, 0], ["Br", "4i", 0.4008, 0, 0.22], ["Br", "8j", 0.1916, 0.1361, 0.5771]]}}, "values": {"formation_energy_eV_per_atom": -1.597, "energy_above_hull_meV_per_atom": 52, "band_gap_eV": 0.0, "states_at_fermi_level_per_eV_per_atom": 0.31, "unenhanced_sommerfeld_coefficient_mJ_per_K2_per_mol_of_atoms": 0.74, "density_g_per_cm3": 6.4, "volume_Å3_per_atom": 31.09, "magnetic_order": "ferromagnetic", "kind_of_order_is_decided_in_this_method": false, "net_moment_μB_per_formula_unit": 7.0, "band_gap_with_spin_orbit_eV": 0.0, "states_at_fermi_level_with_spin_orbit_per_eV_per_atom": 0.4, "dimensions_of_bonding": 3, "is_polar": false, "nearest_neighbours_Å": {"Np–Br": 2.86, "Tl–Br": 3.38}, "neighbours": {"Tl": "10 Br at 3.38 to 3.74 Å", "Np": "8 Br at 2.86 to 3.32 Å [NpBr₈ triangular dodecahedron]", "Br1": "2 Np at 2.86 and 3.32 Å and 1 Tl at 3.38 Å", "Br2": "2 Np at 2.92 and 2.97 Å (107° apart) and 1 Tl at 3.64 Å", "Br3": "2 Np at 2.91 and 2.97 Å (108° apart) and 1 Tl at 3.66 Å", "Br4": "2 Np at 2.95 and 3.10 Å (110° apart) and 2 Tl at 3.51 and 3.74 Å"}, "lowest_mixture_of_other_formulas": [{"formula": "NpBr3", "space_group": "P6_3/m", "share_of_atoms": 0.606, "formation_energy_eV_per_atom": -1.975, "structure_is_from": "the Materials Project"}, {"formula": "Tl2NpBr6", "space_group": "P2_1/c", "share_of_atoms": 0.273, "formation_energy_eV_per_atom": -1.392, "structure_is_from": "Alexandria"}, {"formula": "TlBr3", "space_group": "C2/m", "share_of_atoms": 0.121, "formation_energy_eV_per_atom": -0.594, "structure_is_by_analogy": true}], "energy_above_that_mixture_meV_per_atom": 52}, "notes_on_the_results": {"notes": ["The states at the Fermi level are averaged over about 0.1 eV. Its bands overlap so little that this average may be what gives it most of them, so they and the Sommerfeld coefficient are only rough.", "The crystal's relaxation moved far from the starting structure.", "The crystal's relaxation began in space group C2/m with 11 atoms in the primitive cell, and didn't keep that symmetry.", "Through its 10 Br, Tl shares faces with 2 Np, edges with 2 Tl and 4 Np, and corners with 6 Np. Through its 8 Br, Np shares a face with 1 Tl, edges with 2 Tl and 3 Np, and corners with 3 Tl and 2 Np.", "The magnetic order is undecided, since the lowest states are too close to rank with confidence.", "Occupations of the f shells' natural orbitals, out of 1 for each spin, with U = 1 eV on Np: Np, majority 1.00 × 3, 0.63, 0.08, 0.05, 0.03 and minority 0.06, 0.04, 0.03, 0.02 × 3, 0.01. These 5f orbitals are found without spin–orbit coupling, which would mix them, so the real states are combinations of them.", "The electrons with a U may settle in several states, and this is the lowest that a search found in this cell. The orbitals with a U have less symmetry than the starting structure, and the atoms were free to follow. An order of f orbitals can distort a crystal far more here than it really does.", "Any gap is under 0.05 eV, as the valence and conduction bands touch or nearly do.", "The crystal comes out as a metal with its U, which suits insulators: a U favours moments, and an order of charges or orbitals that would open a gap can be missed."]}, "run_times": {"relaxation_and_ground_state": ["The learned potential PET-OMat, first guess at the structure, which DFT may not use (11 atoms): 8 s on 4 vCPUs (AMD EPYC).", "r²SCAN+U single point, 7 runs (11 atoms, spin-polarised): from 32 s (30 k-points) to 11 min (36 k-points) on 4 vCPUs, summing to 27 min.", "r²SCAN+U single point, 28 runs (spin-polarised, light settings): from 15 s (11 atoms, 64 k-points) to 5.7 min (22 atoms, 45 k-points) on 16 vCPUs, summing to 32 min.", "r²SCAN+U search for the lowest filling of the orbitals, 3 runs (11 atoms, spin-polarised, light settings): from 42 s (8 k-points) to 6.8 min (12 k-points) on 4 vCPUs (Intel Xeon), summing to 11 min.", "r²SCAN+U relaxation, 6 runs (spin-polarised): from 6.2 min (11 atoms, 120 k-points, 2 steps) to 57 min (11 atoms, 150 k-points, 23 steps) on 16 vCPUs (Intel Xeon), summing to 1.8 h.", "r²SCAN+U relaxation, 3 runs (22 atoms, spin-polarised): from 12 min (64 k-points, 3 steps) to 24 min (144 k-points, 2 steps) on 32 vCPUs (Intel Xeon), summing to 57 min.", "r²SCAN+U relaxation, with its SCF unconverged (44 atoms, 90 k-points, spin-polarised, 6 steps): 2.4 h on 32 vCPUs (Intel Xeon).", "r²SCAN+U relaxation, with its SCF unconverged, 3 runs (22 atoms, spin-polarised): from 5.3 min (64 k-points) to 12 min (144 k-points) on 16 vCPUs (Intel Xeon), summing to 23 min.", "r²SCAN+U relaxation, out of memory (44 atoms, 90 k-points, spin-polarised): 15 s on 32 vCPUs (Intel Xeon).", "r²SCAN+U relaxation, unfinished (44 atoms, 90 k-points, spin-polarised): 5.4 h on 32 vCPUs (Intel Xeon).", "r²SCAN+U single point with band energies, 2 runs (11 atoms, 360 k-points, spin-polarised): 3.8 min (bands at 37 k-points) and 5.0 min (bands at 374 k-points) on 16 vCPUs (Intel Xeon).", "r²SCAN+U single point with density of states (11 atoms, 60 k-points, 480-point k-mesh for the density of states, spin-polarised): 88 s on 16 vCPUs (Intel Xeon).", "r²SCAN+U+SOC single point with density of states (11 atoms, 60 k-points, 480-point k-mesh for the density of states): 11 min on 16 vCPUs (Intel Xeon).", "Together these used 335 vCPU-hours."]}}